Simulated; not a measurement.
{"formula": "Dy4B6O15", "space_group": "C2/c", "property": "Bader charges", "method": {"name": "r²SCAN, with Bader's analysis of the density", "program": "our DFT code", "known_error": "In our tests on ten compounds of lanthanides with 4f in the core, our DFT code's charge on the lanthanide was 0.03 to 0.08 e higher than VASP's, and no other element's differed by more."}, "notes": ["Sites are numbered by element in the order of the structure's list, and are given only where an element's atoms differ by 0.05 e or more.", "A Bader charge is not an oxidation state: in a salt it's usually smaller, and in an alloy it also counts how the atoms share the space.", "Our own script averages the atoms' charges, and gives any maximum of the density on a bond between two like atoms of a non-metal or metalloid to those atoms.", "The remaining notes are on the crystal's structure and ground state.", "The measured crystal that matches it was made under high pressure, and may be only metastable at normal pressure.", "Dy is calculated as trivalent, with its 4f electrons held in the core, so their moment and levels are left out. Its PAW file is pslibrary's, regenerated with an added f projector that was set by agreement with VASP.", "The gap in r²SCAN is usually too narrow, but the 4f levels that are left out, above all Pr's and Tb's, can really lie inside a wide gap, and make the real one narrower still."], "values": {"mean_charges_e": {"Dy": 2.26, "B": 2.43, "O": -1.58}, "charges_of_unlike_sites_e": {"O1": -1.59, "O2": -1.6, "O3": -1.53, "O4": -1.62, "O5": -1.62, "O6": -1.53, "O7": -1.53, "O8": -1.6}, "mean_basin_volumes_Å3": {"Dy": 13.1, "B": 1.2, "O": 11.8}}, "structure": {"cell": {"a": 11.663, "b": 4.363, "c": 18.766, "beta": 96.63}, "sites": [["Dy", "8f", 0.1335, 0.203, 0.0991], ["Dy", "8f", 0.137, 0.2127, 0.3039], ["B", "8f", 0.0676, 0.2712, 0.6945], ["B", "8f", 0.0968, 0.2948, 0.9126], ["B", "8f", 0.1693, 0.1906, 0.4745], ["O", "4e", 0, 0.8678, 0.25], ["O", "8f", 0.0139, 0.1757, 0.6213], ["O", "8f", 0.0647, 0.4025, 0.197], ["O", "8f", 0.0846, 0.3729, 0.4302], ["O", "8f", 0.1282, 0.121, 0.9788], ["O", "8f", 0.1809, 0.1319, 0.7037], ["O", "8f", 0.1797, 0.2623, 0.8611], ["O", "8f", 0.2095, 0.2957, 0.5496]], "relaxed_in": "r²SCAN", "starting_structure": "a measured one from the Crystallography Open Database"}, "ground_state": {"method": "r²SCAN", "program": "our DFT code", "energy_above_hull_meV_per_atom": 30, "magnetic_order_without_4f_moments": "none"}, "run_times": {"this_property": ["Our DFT code, r²SCAN single point with Bader charges (50 atoms, 96 k-points): 62 s on 16 vCPUs (AMD EPYC)."]}}